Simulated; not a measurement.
{"formula": "C4H14F4N2Si", "space_group": "P2_1/c", "property": "electric field gradients and quadrupole couplings", "method": {"name": "r²SCAN+rVV10", "program": "dft", "known_error": "In our tests on 74 crystals, 83 quadrupole couplings of various elements lay typically 10% from the measured ones, and within 25% four times in five, though small ones can be far off."}, "notes": ["The gradients are for atoms at rest. Vzz is the tensor's principal value of largest size. A coupling is the size of eQVzz/h, for the isotope's tabulated quadrupole moment Q (Stone, IAEA, INDC(NDS)-0833, 2021). A site's number counts its element's sites in the structure's order.", "Our tests had no ²H, and no ¹⁴N in a molecule. Where water or a CH₃, NH₃ or NH₄ group turns, a measured coupling is an average, and can be far smaller.", "The remaining notes are on the crystal's structure and ground state.", "In a crystal of molecules, the gap in r²SCAN+rVV10 was typically 35 to 45% narrower than by G₀W₀ in our tests."], "values": {"sites": {"N": {"Vzz_1e21_V_per_m2": -4.27, "asymmetry": 0.54, "Vzz_axis": "at 64° to the line to its nearest atom, an H", "isotope": "14N", "quadrupole_coupling_size_MHz": 2.11, "highest_NQR_line_MHz": 1.87}, "H1": {"Vzz_1e21_V_per_m2": 3.26, "asymmetry": 0.03, "isotope": "2H", "quadrupole_coupling_size_MHz": 0.225, "highest_NQR_line_MHz": 0.171}, "H2": {"Vzz_1e21_V_per_m2": 3.1, "asymmetry": 0.06, "isotope": "2H", "quadrupole_coupling_size_MHz": 0.214, "highest_NQR_line_MHz": 0.164}, "H3": {"Vzz_1e21_V_per_m2": 2.71, "asymmetry": 0.06, "isotope": "2H", "quadrupole_coupling_size_MHz": 0.187, "highest_NQR_line_MHz": 0.143}, "H4": {"Vzz_1e21_V_per_m2": 2.76, "asymmetry": 0.03, "isotope": "2H", "quadrupole_coupling_size_MHz": 0.19, "highest_NQR_line_MHz": 0.144}, "H5": {"Vzz_1e21_V_per_m2": 2.76, "asymmetry": 0.06, "isotope": "2H", "quadrupole_coupling_size_MHz": 0.19, "highest_NQR_line_MHz": 0.146}, "H6": {"Vzz_1e21_V_per_m2": 2.81, "asymmetry": 0.03, "isotope": "2H", "quadrupole_coupling_size_MHz": 0.194, "highest_NQR_line_MHz": 0.147}, "H7": {"Vzz_1e21_V_per_m2": 2.82, "asymmetry": 0.03, "isotope": "2H", "quadrupole_coupling_size_MHz": 0.195, "highest_NQR_line_MHz": 0.148}, "Si": {"Vzz_1e21_V_per_m2": 0.141, "asymmetry": 0.75}, "C1": {"Vzz_1e21_V_per_m2": 3.33, "asymmetry": 0.28}, "C2": {"Vzz_1e21_V_per_m2": 0.64, "asymmetry": 0.33}, "F1": {"Vzz_1e21_V_per_m2": 11.7, "asymmetry": 0.15}, "F2": {"Vzz_1e21_V_per_m2": 11.3, "asymmetry": 0.08}}}, "structure": {"cell": {"a": 8.41, "b": 6.684, "c": 7.09, "beta": 100.56}, "sites": [["N", "4e", 0.1313, 0.0386, 0.8097], ["H", "4e", 0.0672, 0.514, 0.1832], ["H", "4e", 0.1418, 0.1889, 0.7873], ["H", "4e", 0.279, 0.7142, 0.3288], ["H", "4e", 0.3111, 0.5256, 0.0341], ["H", "4e", 0.3608, -0.0113, 0.9746], ["H", "4e", 0.3926, 0.1805, 0.6755], ["H", "4e", 0.5009, 0.5467, 0.1893], ["Si", "2a", 0, 0, 0], ["C", "4e", 0.2949, 0.5525, 0.3329], ["C", "4e", 0.38, 0.0178, 0.6739], ["F", "4e", 0.0474, 0.745, 0.5121], ["F", "4e", 0.1595, 0.0491, 0.1762]], "relaxed_in": "r²SCAN+rVV10", "starting_structure": "a measured one from the Crystallography Open Database"}, "ground_state": {"method": "r²SCAN+rVV10", "program": "dft", "energy_above_hull_meV_per_atom": 49, "magnetic_order": "none"}, "notes_on_the_results": {"notes": ["By Löwdin's projections, N's p orbital along the axis of Vzz holds 1.54 electrons, and the two across it 1.31 each on average. These counts move charge from anions to cations, so they compare only between sites with like neighbours, and to about 0.03 electron. In our tests such counts followed large changes of a gradient, but not always those of about 10%.", "The remaining notes are on the crystal's structure and ground state.", "Its volume ends 7% smaller than in the measured structure from which it began. The calculation leaves out thermal and zero-point expansion."]}, "run_times": {"this_property": ["r²SCAN+rVV10 single point with electric field gradients (50 atoms, 120 k-points): 11 s on 16 vCPUs (AMD EPYC).", "r²SCAN+rVV10 single point (50 atoms, 120 k-points): 22 s on 16 vCPUs (AMD EPYC).", "Together these used 8.8 vCPU-minutes."]}}